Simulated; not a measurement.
{"formula": "La2Ni7Al12", "space_group": "P-6", "property": "relaxed structure and formation energy", "method": {"name": "r²SCAN", "program": "dft", "known_error": "On alloys and other crystals with few anions or none in our tests, it missed measured formation enthalpies by 0.05 eV per atom and volumes by 1.5% on average. Its competing phases and elements may have used any of our builds. Put on one zero, their energies agreed within 0.13 meV per atom in nine of ten, but about one magnetic run in fifty ended in another state."}, "notes": ["A learned potential took the relaxation's first steps, and DFT finished it. No distortion of lower symmetry was looked for, except any that an order of spins or orbitals brings, so the crystal may be unstable against one.", "The hull is built from a list of measured and predicted phases of these elements, in the same method. Most of those were relaxed by a learned potential and then loosely by DFT, which in a few left the potential's cell as it was.", "In our tests the cohesive energies of 22 transition metals missed by 0.4 eV per atom on average, and a compound carries its elements' errors in proportion.", "The states at the Fermi level are averaged over about 0.1 eV.", "A label such as La1 counts that element's sites, in the structure's order.", "The formation energy is relative to double hcp La, ferromagnetic fcc Ni and fcc Al.", "Our list of phases has no other structure of this formula, so none was compared."], "values": {"formation_energy_eV_per_atom": -0.58, "energy_above_hull_meV_per_atom": 70, "cohesive_energy_eV_per_atom": 4.56, "band_gap_eV": 0.0, "states_at_fermi_level_per_eV_per_atom": 0.31, "unenhanced_sommerfeld_coefficient_mJ_per_K2_per_mol_of_atoms": 0.73, "density_g_per_cm3": 5.22, "volume_Å3_per_atom": 15.35, "magnetic_order": "none", "dimensions_of_bonding": 3, "is_polar": false, "nearest_neighbours_Å": {"Ni–Al": 2.36, "La–Al": 3.12, "La–Ni": 3.14}, "neighbours": {"La1": "6 Ni at 3.14 Å and 12 Al (3 at 3.18, 3 at 3.23 and 6 at 3.30 Å)", "La2": "9 Al (6 at 3.12 and 3 at 3.42 Å) and 6 Ni at 3.38 Å", "Ni1": "9 Al (3 at 2.36 and 6 at 2.64 Å)", "Ni2": "8 Al at 2.45 to 2.91 Å, 1 Ni at 2.92 Å and 2 La at 3.38 Å", "Ni3": "7 Al at 2.44 to 2.56 Å and 2 La at 3.14 Å", "Al1": "4 Ni (2 at 2.47 and 2 at 2.55 Å), 3 Al (1 at 2.64 and 2 at 2.75 Å) and 3 La (2 at 3.12 and 1 at 3.23 Å)", "Al2": "5 Ni (4 at 2.36 to 2.49 and 1 at 2.91 Å), 5 Al (1 at 2.64, 2 at 2.73 and 2 at 2.77 Å) and 1 La at 3.18 Å [2 more Al at 3.12 Å]", "Al3": "4 Ni (1 at 2.44, 1 at 2.56 and 2 at 2.63 Å), 5 Al (1 at 2.65, 2 at 2.75 and 2 at 2.77 Å) and 3 La (2 at 3.30 and 1 at 3.42 Å)", "Al4": "5 Ni (3 at 2.46 and 2 at 2.64 Å) and 5 Al (1 at 2.65, 2 at 2.73 and 2 at 2.91 Å)"}, "lowest_mixture_of_other_formulas": [{"formula": "LaNi2Al5", "space_group": "Immm", "share_of_atoms": 0.571, "formation_energy_eV_per_atom": -0.636, "structure_is_from": "the Materials Project"}, {"formula": "NiAl", "space_group": "Pm-3m", "share_of_atoms": 0.286, "formation_energy_eV_per_atom": -0.676, "structure_is_from": "the Materials Project"}, {"formula": "LaNi2Al3", "space_group": "Cmcm", "share_of_atoms": 0.143, "formation_energy_eV_per_atom": -0.654, "structure_is_from": "the Materials Project"}], "energy_above_that_mixture_meV_per_atom": 70}, "structure": {"cell": {"a": 9.568, "c": 4.065}, "sites": [["La", "1a", 0, 0, 0], ["La", "1d", "1/3", "2/3", 0.5], ["Ni", "1e", "2/3", "1/3", 0], ["Ni", "3j", 0.0136, 0.452, 0], ["Ni", "3k", 0.2538, 0.2459, 0.5], ["Al", "3j", 0.145, 0.7592, 0], ["Al", "3j", 0.383, 0.2102, 0], ["Al", "3k", 0.0171, 0.2792, 0.5], ["Al", "3k", 0.5493, 0.4181, 0.5]], "relaxed_in": "r²SCAN", "before_relaxation": {"source": "a calculated one from the Alexandria database", "space_group": "P-6", "cell": {"a": 9.628, "c": 4.095}, "sites": [["La", "1a", 0, 0, 0], ["La", "1d", "1/3", "2/3", 0.5], ["Ni", "1e", "2/3", "1/3", 0], ["Ni", "3j", 0.0161, 0.4512, 0], ["Ni", "3k", 0.2521, 0.2431, 0.5], ["Al", "3j", 0.1442, 0.7573, 0], ["Al", "3j", 0.3814, 0.2078, 0], ["Al", "3k", 0.0187, 0.2794, 0.5], ["Al", "3k", 0.5462, 0.4186, 0.5]]}}, "notes_on_the_results": {"notes": ["The relaxed crystal is itself among the listed phases, one from Alexandria.", "No lower state came from starting with parallel or opposed spins."]}, "run_times": {"relaxation_and_ground_state": ["The learned potential PET-OMat, first guess at the structure, which DFT may not use (21 atoms): 12 s on 4 vCPUs (Intel Xeon).", "r²SCAN single point, 3 runs (21 atoms): from 21 s (160 k-points, light settings) to 37 s (54 k-points, spin-polarised) on 4 vCPUs (AMD EPYC), summing to 81 s.", "r²SCAN single point, 9 runs: from 12 s (21 atoms, 144 k-points, spin-polarised, light settings) to 73 s (42 atoms, 80 k-points, spin-polarised, light settings) on 16 vCPUs (AMD EPYC), summing to 5.2 min.", "r²SCAN relaxation, 2 runs (21 atoms): 19 s (144 k-points, 5 steps) and 23 s (324 k-points, 4 steps) on 16 vCPUs (AMD EPYC).", "r²SCAN single point with band energies (21 atoms, 160 k-points, bands at 109 k-points): 25 s on 16 vCPUs (AMD EPYC).", "Together these used 1.8 vCPU-hours."]}}